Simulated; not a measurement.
{"formula": "Ti2Rh3Pd3", "space_group": "Pmmm", "property": "electric field gradients and quadrupole couplings", "method": {"name": "r²SCAN", "program": "our DFT code", "known_error": "In our tests on 74 crystals, 83 quadrupole couplings of various elements lay typically 10% from the measured ones, and within 25% four times in five, though small ones can be far off."}, "notes": ["The gradients are for atoms at rest. Vzz is the tensor's principal value of largest size. A coupling is the size of eQVzz/h, for the isotope's tabulated quadrupole moment Q (Stone, IAEA, INDC(NDS)-0833, 2021). A site's number counts its element's sites in the structure's order."], "caution": "Some of these results are doubtful; see the notes after them.", "values": {"sites": {"Ti": {"Vzz_1e21_V_per_m2": 0.46, "asymmetry": 0.77, "Vzz_axis": "along b", "isotope": "49Ti", "quadrupole_coupling_size_MHz": 2.76, "highest_NQR_line_MHz": 0.554}, "Rh1": {"Vzz_1e21_V_per_m2": -4.08, "asymmetry": 0.21}, "Rh2": {"Vzz_1e21_V_per_m2": -4.77, "asymmetry": 0.12}, "Rh3": {"Vzz_1e21_V_per_m2": -3.14, "asymmetry": 0.13}, "Pd1": {"Vzz_1e21_V_per_m2": -5.27, "asymmetry": 0.16, "isotope": "105Pd", "quadrupole_coupling_size_MHz": 84.0, "highest_NQR_line_MHz": 25.1}, "Pd2": {"Vzz_1e21_V_per_m2": -3.9, "asymmetry": 0.03, "isotope": "105Pd", "quadrupole_coupling_size_MHz": 62.3, "highest_NQR_line_MHz": 18.7}}}, "structure": {"cell": {"a": 3.859, "b": 3.915, "c": 7.582}, "sites": [["Ti", "2q", 0, 0, 0.2438], ["Rh", "1b", 0.5, 0, 0], ["Rh", "1d", 0.5, 0, 0.5], ["Rh", "1e", 0, 0.5, 0], ["Pd", "1g", 0, 0.5, 0.5], ["Pd", "2t", 0.5, 0.5, 0.2488]], "relaxed_in": "r²SCAN", "starting_structure": "a calculated one from the Alexandria database"}, "ground_state": {"method": "r²SCAN", "program": "our DFT code", "energy_above_hull_meV_per_atom": 42, "magnetic_order": "none"}, "notes_on_the_results": {"notes": ["The gradient at Pd1 and Pd2 is what is left of large parts that cancel. In our repeats of gradients over 0.3 × 10²¹ V/m² that passed our other checks, our DFT code's and VASP's sizes differed by over a quarter at 3 of 36 sites of Pd and 12 of 55 of Pt.", "At Rh1, Rh2, Rh3, Pd1 and Pd2, a coarser mesh of k-points may change the gradient by up to a quarter, or by 0.04 × 10²¹ V/m² where it is small."]}, "run_times": {"this_property": ["Our DFT code, r²SCAN single point with electric field gradients, 2 runs (8 atoms): 15 s (1,584 k-points) and 24 s (3,564 k-points) on 16 vCPUs (AMD EPYC)."]}}